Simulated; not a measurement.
{"formula": "TlI", "space_group": "Pm-3m", "property": "relaxed structure and ground state", "method": {"name": "optB88-vdW", "program": "VASP 6.6.1", "in_general": "The crystal is relaxed with density functional theory in VASP, a plane-wave PAW code, using optB88-vdW, a nonlocal van der Waals functional, with spin. DFT starts from a learned potential's guess (PET-MAD or PET-OMat) where that lies near the starting structure, and from the starting structure too where the guess goes far. A few collinear magnetic orders are tried wherever a moment survives, and the relaxation keeps the starting symmetry unless such an order lowers it. All this is at 0 K, for perfectly ordered crystals, without zero-point energy, spin–orbit coupling or a Hubbard U. VASP gives the energies, forces and stresses, and our own optimiser moves the atoms and the cell, with the stress corrected for the finite cutoff.", "caveats": ["Spin–orbit coupling, which is left out, may narrow this gap. In our tests on 202 insulators with thallium, pooled over methods from PBE and r²SCAN to hybrids and G₀W₀, it took 0.15 eV off the gap in the median, and up to 1.0."]}, "values": {"volume_Å3_per_atom": 37.86, "density_g_per_cm3": 7.26, "formation_energy_eV_per_atom": -0.663, "band_gap_eV": 1.7, "least_direct_gap_eV": 2.05, "magnetic_order": "none"}, "structure": {"cell": {"a": 4.231}, "sites": [["Tl", "1a", 0, 0, 0], ["I", "1b", 0.5, 0.5, 0.5]], "relaxed_in": "optB88-vdW", "starting_structure": "a calculated one from the Materials Project", "before_relaxation": {"space_group": "Pm-3m", "cell": {"a": 4.238}, "sites": [["Tl", "1a", 0, 0, 0], ["I", "1b", 0.5, 0.5, 0.5]]}}, "notes_on_the_results": {"notes": ["Relaxed TlI: space group Pm-3m, 2 atoms in the primitive cell, 37.86 Å³ per atom, 7.26 g/cm³", "Neighbours: Tl has 8 I at 3.66 Å [TlI₈ cube]. I has 8 Tl at 3.66 Å.", "Formation energy: −0.663 eV per atom, from hcp Tl (space group P6_3/mmc) and solid I₂ (space group Cmce).", "Magnetism: no moments survive from a start with parallel spins.", "Band gap (optB88-vdW): 1.70 eV, indirect, from a point near k = (0.17, 0.17, 0.17) to R. The least direct gap is 2.05 eV, at X. Spin–orbit coupling, which is left out, may narrow this gap. In our tests on 202 insulators with thallium, pooled over methods from PBE and r²SCAN to hybrids and G₀W₀, it took 0.15 eV off the gap in the median, and up to 1.0. Here k is in the reciprocal axes of the conventional cell."]}, "run_times": {"this_calculation": ["VASP, optB88-vdW single point (2 atoms, 54 k-points, spin-polarised, light settings): 15 s on 16 vCPUs (AMD EPYC).", "The learned potential PET-OMat, finite-difference Hessian to precondition DFT's relaxation, 2 runs (2 atoms): 8 s each on 4 vCPUs (AMD EPYC).", "VASP, optB88-vdW relaxation, 2 runs (2 atoms): 31 s (256 k-points, 3 steps) and 40 s (54 k-points, 4 steps) on 16 vCPUs.", "VASP, optB88-vdW single point with band energies (2 atoms, 128 k-points, bands at 95 k-points): 32 s on 16 vCPUs (AMD EPYC).", "Together these used 33 vCPU-minutes."]}}